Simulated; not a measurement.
{"formula": "La2Rh", "space_group": "Cmcm", "property": "orbital make-up of the electronic states", "method": {"name": "r²SCAN, with Löwdin's projections of the states", "program": "our DFT code", "known_error": "In our tests on 61 crystals, our DFT code and VASP agreed within 0.05 eV on a centre and 1 point on a share nine times in ten, but another choice of orbitals often changes a share by 10 to 60% of itself, and typically moves a centre by 0.1 eV, or by 0.3 for an early metal's d and 0.7 for a metal's p."}, "notes": ["Our DFT code projects the states on free atoms' orbitals, made orthogonal by Löwdin's method, and our own script averages over energy, so counts and shares are approximate.", "A shell's centre is the mean energy of the middle 80% of its filled states, over all its element's atoms, and its marks are the means around their 10% and 90% points. Its count includes its share of the bonds, so a formally empty shell has one too.", "Energies are from the Fermi level, and states are counted down to −12 eV, or −17 for La 5d. A shell may have gaps between its marks, so its centre is a mean and needn't be a level. Weight in a distant band can pull a mark far out, and the centre too.", "Densities of states are of both spins, and are converged to about 5%, except beside narrow peaks and in dips. Those at the Fermi level are averaged over about 0.1 eV, so beside a steep edge they take in its tail.", "The rest of the states lies in shells that aren't named, such as most elements' outer s, or in no orbital, as between the atoms. Most metals' empty p shells aren't projected on, so their neighbours' counts and shares take in part of that weight.", "The d shell of La is wide enough to take in part of the neighbours' states, so its weight in the filled states and at the Fermi level can be too high.", "The f shell of La is empty in the free atom, so its count is mixed in from other states, and its weight in the filled states and at the Fermi level depends much on the projection."], "caution": "The crystal's structure or ground state is in some doubt; see the notes after the results.", "structure": {"cell": {"a": 3.95, "b": 12.622, "c": 7.03}, "sites": [["La", "4a", 0, 0, 0], ["La", "4c", 0, 0.2752, 0.25], ["Rh", "4c", 0, 0.6227, 0.25]], "relaxed_in": "r²SCAN", "starting_structure": "a calculated one from the Alexandria database"}, "values": {"filled_shells": {"La 5d": {"electrons_per_atom": 2.1, "centre_eV": -1.71, "lower_mark_eV": -3.1, "upper_mark_eV": -0.2}, "La 4f": {"electrons_per_atom": 0.2, "centre_eV": -1.85, "lower_mark_eV": -3.0, "upper_mark_eV": -0.2}, "Rh 4d": {"electrons_per_atom": 8.3, "centre_eV": -2.58, "lower_mark_eV": -3.1, "upper_mark_eV": -2.0}}, "states_at_the_fermi_level_per_eV_per_atom": 0.91, "mean_states_per_eV_per_atom_in_ranges_from_the_fermi_level": {"−1.5 to 0 eV": 0.68, "−0.3 to 0 eV": 0.82, "0 to 0.3 eV": 0.98, "0 to 1.5 eV": 1.2}, "shares_at_the_fermi_level_percent": {"La 5d": 71, "Rh 4d": 8, "La 4f": 7, "the rest": 14}, "states_at_the_fermi_level_per_eV_per_atom_of_its_element": {"La 5d": 0.98, "La 4f": 0.097, "Rh 4d": 0.21}}, "ground_state": {"method": "r²SCAN", "program": "our DFT code", "energy_above_hull_meV_per_atom": 35, "magnetic_order": "none"}, "notes_on_the_results": {"notes": ["Within 1.5 eV of the Fermi level the density of states, per eV and atom and averaged over about 0.1 eV, is highest (1.66) at the upper end of that range. Within 1.5 eV of the Fermi level it is lowest (0.29) at −1.30 eV.", "The remaining notes are on the crystal's structure and ground state.", "Another structure of this formula, one from Alexandria in space group R-3m, lies 19 meV per atom below the crystal."]}, "run_times": {"this_property": ["Our DFT code, r²SCAN single point with density of states (6 atoms, 500 k-points, 2,890-point k-mesh for the density of states): 48 s on 16 vCPUs (Intel Xeon)."]}}